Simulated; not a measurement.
{"formula": "YCo3Ga2", "space_group": "Cmmm", "property": "relaxed structure and formation energy", "method": {"name": "r²SCAN", "program": "dft", "known_error": "On magnetic metals in our tests, it missed measured formation enthalpies by 0.08 eV per atom and volumes by 2% on average. Its competing phases and elements may have used any of our builds. Put on one zero, their energies agreed within 0.13 meV per atom in nine of ten, but about one magnetic run in fifty ended in another state."}, "notes": ["A learned potential took the relaxation's first steps, and DFT finished it. No distortion of lower symmetry was looked for, except any that an order of spins or orbitals brings, so the crystal may be unstable against one.", "The hull is built from a list of measured and predicted phases of these elements, in the same method. Most of those were relaxed by a learned potential and then loosely by DFT, which in a few left the potential's cell as it was.", "In our tests the cohesive energies of 22 transition metals missed by 0.4 eV per atom on average, and a compound carries its elements' errors in proportion.", "The states at the Fermi level are averaged over about 0.1 eV.", "A label such as Co1 counts that element's sites, in the structure's order.", "The formation energy is relative to hcp Y (ferromagnetic in r²SCAN, unlike the real metal; the moments lower that metal by about 40 meV per Y atom), ferromagnetic fcc Co (lower in r²SCAN than its usual form) and α-Ga.", "r²SCAN puts the magnetic metals Cr, Fe and Co too low in energy beside many of their compounds, so one that has been made can seem unstable, most of all where that element is among its competing phases. In our tests, the formation energies of CoSb, Co₂P, Zr₂Co, HfCo₂, FeGe, FeSi and Cr₃Si lay about 0.1 to 0.2 eV per atom above measured ones, but those of Pt's alloys with Cr or Fe (CrPt₃, FePt, FePt₃ and Fe₃Pt) lay about as far below.", "r²SCAN can give a metal moments that are too large, or that the real one lacks, and can choose the wrong order."], "caution": "Some of these results are doubtful; see the notes after them.", "structure": {"cell": {"a": 5.06, "b": 9.373, "c": 3.79}, "sites": [["Y", "2a", 0, 0, 0], ["Co", "2c", 0.5, 0, 0.5], ["Co", "4f", 0.25, 0.25, 0.5], ["Ga", "4i", 0, 0.3365, 0]], "relaxed_in": "r²SCAN", "before_relaxation": {"source": "a calculated one from the Alexandria database", "space_group": "P6/mmm", "cell": {"a": 5.242, "c": 3.744}, "sites": [["Y", "1a", 0, 0, 0], ["Co", "3g", 0.5, 0, 0.5], ["Ga", "2c", "1/3", "2/3", 0]]}}, "values": {"formation_energy_eV_per_atom": -0.292, "energy_above_hull_meV_per_atom": 94, "cohesive_energy_eV_per_atom": 4.29, "band_gap_eV": 0.0, "states_at_fermi_level_per_eV_per_atom": 0.33, "unenhanced_sommerfeld_coefficient_mJ_per_K2_per_mol_of_atoms": 0.77, "density_g_per_cm3": 7.49, "volume_Å3_per_atom": 14.98, "magnetic_order": "antiferromagnetic", "kind_of_order_is_decided_in_this_method": true, "net_moment_μB_per_formula_unit": 0.0, "dimensions_of_bonding": 3, "is_polar": false, "nearest_neighbours_Å": {"Co–Ga": 2.42, "Y–Ga": 2.96}, "neighbours": {"Y": "6 Ga (4 at 2.96 and 2 at 3.15 Å), 12 Co (4 at 3.16 and 8 at 3.27 Å) and 2 Y at 3.79 Å", "Co1": "4 Ga at 2.44 Å, 4 Co at 2.66 Å and 4 Y at 3.16 Å [icosahedron]", "Co2": "4 Ga at 2.42 Å, 4 Co (2 at 2.53 and 2 at 2.66 Å) and 4 Y at 3.27 Å [icosahedron]", "Ga": "6 Co (4 at 2.42 and 2 at 2.44 Å), 3 Y (2 at 2.96 and 1 at 3.15 Å) and 3 Ga (2 at 3.01 and 1 at 3.06 Å)"}, "lowest_mixture_of_other_formulas": [{"formula": "YGa2", "space_group": "P6/mmm", "share_of_atoms": 0.5, "formation_energy_eV_per_atom": -0.773, "structure_is_from": "the Materials Project"}, {"formula": "Co", "share_of_atoms": 0.5}], "energy_above_that_mixture_meV_per_atom": 94}, "measured": ["Measured on YGa2Co3 (P6/mmm): volume 15.18 Å³/atom (diffraction)."], "notes_on_the_results": {"notes": ["The crystal's relaxation began in space group P6/mmm with 6 atoms in the primitive cell, and didn't keep that symmetry.", "Another structure of this formula, one built by analogy with a form of TbCo₃Ga₂, in space group P-62m, lies 40 meV per atom below the crystal. That structure has a formation energy of −0.332 eV per atom and 15.0 Å³ per atom, and is listed with 18 atoms in its primitive cell. On its own mesh of k-points, that structure's gap is zero in r²SCAN.", "Another structure of this formula, a measured one (COD 1524384) in space group P6/mmm, lies 19 meV per atom below the crystal.", "Against the structure on which the magnetic orders were first compared, the lowest one's relaxation strains the crystal by up to 3.8%."]}, "run_times": {"relaxation_and_ground_state": ["The learned potential PET-OMat, first guess at the structure, which DFT may not use (6 atoms): 12 s on 4 vCPUs (AMD EPYC).", "r²SCAN single point, 7 runs: from 11 s (6 atoms, 640 k-points, spin-polarised, light settings) to 32 s (6 atoms, 1,300 k-points, spin-polarised) on 4 vCPUs, summing to 2.2 min.", "r²SCAN single point, 8 runs (12 atoms, spin-polarised): from 6 s to 28 s (both of those: 320 k-points, light settings) on 16 vCPUs, summing to 2.1 min.", "r²SCAN relaxation (6 atoms, 490 k-points, spin-polarised, 6 steps): 46 s on 4 vCPUs (Intel Xeon).", "r²SCAN relaxation, 2 runs (12 atoms, 245 k-points, spin-polarised): 8 s (5 steps) and 26 s (7 steps) on 16 vCPUs.", "r²SCAN single point with band energies (12 atoms, 480 k-points, bands at 233 k-points, spin-polarised): 53 s on 16 vCPUs (Intel Xeon).", "Together these used 70 vCPU-minutes."]}}